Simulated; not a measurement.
{"formula": "Cs2RbNpBr6", "space_group": "P2_1/c", "property": "magnetic ordering temperature, exchange couplings and magnons", "method": {"name": "r²SCAN+U (U = 1 eV on Np) fit to collinear orders' energies, with a classical Monte Carlo", "program": "The DFT code and UppASD 6.0.2", "known_error": "Our tests had too few crystals with such spins to give its error."}, "notes": ["These values belong to the calculated collinear order, which may well not be the real one, and another order would have others.", "The couplings are from the energies of collinear orders, with the relaxed crystal held. 13 runs were made, in cells of up to 40 atoms. The k-meshes have 6 to 12 points.", "The remaining notes are on the crystal's structure and ground state.", "The ground state's moments on neptunium are the spins alone, without the orbital moments that spin–orbit coupling brings. The real moments on neptunium, and their order, may be quite different, or they may vanish.", "With spin–orbit coupling a gap in r²SCAN+U is usually too narrow, so it needn't be nearer the real one than the gap without.", "r²SCAN+U can choose the wrong magnetic order, or give one to a crystal that really has none."], "caution": "Some of these results are doubtful; see the notes after them.", "values": {"curie_temperature_K": null}, "structure": {"cell": {"a": 8.236, "b": 8.867, "c": 14.587, "beta": 124.78}, "sites": [["Cs", "4e", 0.2777, 0.0734, 0.7512], ["Rb", "2a", 0, 0, 0], ["Np", "2d", 0.5, 0, 0.5], ["Br", "4e", 0.1692, 0.0341, 0.2686], ["Br", "4e", 0.2617, 0.6795, 0.0485], ["Br", "4e", 0.3802, 0.2211, 0.052]], "relaxed_in": "r²SCAN+U (U = 1 eV on Np)", "starting_structure": "a calculated one from the Alexandria database"}, "ground_state": {"method": "r²SCAN+U", "program": "dft", "energy_above_hull_meV_per_atom": 10, "magnetic_order": "ferromagnetic", "kind_of_order_is_decided_in_this_method": false}, "notes_on_the_results": {"notes": ["The fit is too poor for any of the figures below to be given as a value. Such a misfit comes from couplings of more than two spins, from orbitals that are filled differently in different orders, or from longer couplings than could be fitted.", "They are fitted to E = −Σ J e·e over pairs of unit vectors, so a positive J favours parallel spins. There are 4 couplings, out to 8.9 Å, which take in those of longer bonds. Of the couplings, 1 is too small to tell from none, and taken as none. The fit misses the energies by 0.00 meV per spin, where those energies span 0.03 meV per spin. The spins are Np 4.0 μB, by the orders' net moments. Spin–orbit coupling is left out, and the functional describes the f moments of Np badly, so what follows may be far from the truth.", "No coupling reaches 0.01 meV, so its spins are as good as free, and there are no values.", "The remaining notes are on the crystal's structure and ground state.", "The magnetic order is undecided, since the lowest states are too close to rank with confidence. The spins lie 8.2 Å or more apart and hardly couple, so they would be paramagnetic at all but the lowest temperatures."]}, "run_times": {"this_property": ["r²SCAN+U single point, 12 runs (spin-polarised): from 38 s (20 atoms, 12 k-points) to 3.4 min (40 atoms, 8 k-points) on 16 vCPUs, summing to 19 min.", "r²SCAN+U single point (20 atoms, 12 k-points, spin-polarised): 2.3 min on 4 vCPUs (Intel Xeon).", "Together these used 5.2 vCPU-hours."]}}